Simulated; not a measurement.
{"formula": "Sr2CuCrO3S", "space_group": "P4/nmm", "property": "dielectric response", "method": {"name": "r²SCAN finite displacements for the vibrations and the Born charges, by forces and Berry phases, and HSE06 perturbation theory for the electronic permittivity, at 0 K, in its magnetic order and averaged over that order's domains", "program": "dft", "known_error": "In our tests of this method on magnetic insulators in which HSE06 gave a value, most of them with a U, the electronic permittivity was typically 5% from the measured one (12 crystals, whose mean errors reached 10%), and the static one typically 7% (15, many measured at room temperature, whose mean errors reached 21%)."}, "notes": ["The indices and the reflectance, at normal incidence, hold well below the gap and above the vibrations, and the polarisability is by Clausius and Mossotti's relation. A single permittivity is a mean over directions, and the single index and the reflectance follow from the mean electronic permittivity. The principal indices are listed lowest first, and the birefringence is their spread.", "Tensors have x along a and y in the plane of a and b, and a Born tensor is that of the atom at its site's listed position, with a row for each direction of the field. An element's sites are numbered in the structure's order.", "The listed frequencies are harmonic, at Γ and transverse, with each degenerate set given once. Stability away from Γ wasn't calculated.", "The remaining notes are on the crystal's structure and ground state.", "r²SCAN can choose the wrong magnetic order, or give one to a crystal that really has none."], "caution": "Some of these results are doubtful; see the notes after them.", "values": {"static_permittivity": 14.9, "electronic_permittivity": 4.87, "ionic_permittivity": 10.0, "refractive_index": 2.21, "principal_refractive_indices": [2.167, 2.225, 2.225], "birefringence": 0.058, "reflectance_below_the_gap": 0.142, "electronic_polarisability_Å3_per_formula_unit": 15.7, "static_permittivity_tensor": [[15.8, 0, 0], [0, 15.8, 0], [0, 0, 13.2]], "electronic_permittivity_tensor": [[4.95, 0, 0], [0, 4.95, 0], [0, 0, 4.7]], "born_charges_e": [{"site": "Sr1", "mean": 2.58, "tensor": [[2.53, 0, 0], [0, 2.53, 0], [0, 0, 2.67]]}, {"site": "Sr2", "mean": 2.69, "tensor": [[2.4, 0, 0], [0, 2.4, 0], [0, 0, 3.27]]}, {"site": "Cu", "mean": 0.74, "tensor": [[0.93, 0, 0], [0, 0.93, 0], [0, 0, 0.37]]}, {"site": "Cr", "mean": 3.52, "tensor": [[3.94, 0, 0], [0, 3.94, 0], [0, 0, 2.69]]}, {"site": "O1", "mean": -2.42, "tensor": [[-1.85, 0, 0], [0, -1.85, 0], [0, 0, -3.54]]}, {"site": "O2", "mean": -2.59, "tensor": [[-1.85, 0, 0], [0, -4.04, 0], [0, 0, -1.88]]}, {"site": "S", "mean": -1.94, "tensor": [[-2.06, 0, 0], [0, -2.06, 0], [0, 0, -1.7]]}], "infrared_active_frequencies_cm-1": [61, 87, 106, 166, 168, 182, 193, 233, 237, 383, 421, 530, 638], "permittivity_that_each_adds": [0.0, 0.4, 0.79, 1.67, 0.73, 2.55, 1.06, 0.02, 0.07, 1.3, 0.33, 0.84, 0.27], "other_optical_frequencies_cm-1": [60, 84, 96, 116, 119, 177, 200, 210, 241, 253, 284, 293, 294, 383, 450, 530, 661], "highest_polar_longitudinal_frequency_cm-1": 704}, "structure": {"origin_choice": 2, "cell": {"a": 3.901, "c": 15.342}, "sites": [["Sr", "2c", 0.25, 0.25, 0.1855], ["Sr", "2c", 0.25, 0.25, 0.4122], ["Cu", "2a", 0.75, 0.25, 0], ["Cr", "2c", 0.25, 0.25, 0.6945], ["O", "2c", 0.25, 0.25, 0.5719], ["O", "4f", 0.75, 0.25, 0.2895], ["S", "2c", 0.25, 0.25, 0.9087]], "relaxed_in": "r²SCAN", "starting_structure": "a calculated one from the Materials Project"}, "ground_state": {"method": "r²SCAN", "program": "dft", "energy_above_hull_meV_per_atom": 25, "magnetic_order": "antiferromagnetic"}, "notes_on_the_results": {"notes": ["Those differ slightly, which adds to the error of any difference between the runs, and can by itself fail a check.", "Perturbation theory here doesn't take r²SCAN with spin, so the electronic permittivity is HSE06's, on the same structure. The field's k-mesh was a little too coarse. So HSE06's response is corrected by half of the change that PBEsol+U shows from that mesh to a converged one, since HSE06's electronic permittivity changed by about that share in our tests. Uncorrected, the mean electronic permittivity is 4.79.", "Of the 10.0 that the ions add to the mean permittivity, 2.55 comes from the vibration at 182 cm⁻¹ (kinetic energy 73% S and 19% Sr), 1.67 from that at 166 cm⁻¹ (51% O, 21% Sr, 16% Cr and 11% S) and 1.30 from that at 383 cm⁻¹ (75% O and 24% Cr). The lowest vibration that adds 0.1 or more is at 87 cm⁻¹ (54% Cu, 21% Sr and 13% S), and adds 0.40. The polar vibrations' mean frequency, weighted by what each adds and taken over inverse squares, is 174 cm⁻¹.", "The lowest optical vibration's kinetic energy is 52% Sr, 15% Cr, 14% Cu and 12% O, and the highest one's 83% O and 17% Cr.", "The structure's symmetry forbids piezoelectricity.", "For comparison, the crystal was relaxed again and calculated wholly in PBEsol, with a U of 2.8 eV on Cr. Its volume there is 2.4% smaller. Its gap on the k-mesh is then 1.54 eV. That gives a mean electronic permittivity of 5.99 and a static one of 17.0, with the lowest vibration at 61 cm⁻¹. That relaxation, and any run in PBEsol with phonons or Berry phases, count in this record's times, but not in its values.", "The remaining notes are on the crystal's structure and ground state.", "Without a U, the gap in r²SCAN of a compound with moments on an open d shell can be several times too narrow."]}, "run_times": {"this_property": ["r²SCAN finite-difference Γ-point phonons with their ground state (32 atoms, 32 k-points, spin-polarised): 25 min on 16 vCPUs (AMD EPYC).", "r²SCAN single point with Berry-phase polarisation, 21 runs (32 atoms, 72 k-points, spin-polarised): 20 s to 2.3 min each on 16 vCPUs, summing to 27 min.", "HSE06 single point (32 atoms, 12 k-points, spin-polarised): 89 s on 16 vCPUs (Intel Xeon).", "HSE06 DFPT permittivity and Born charges with their ground state (32 atoms, 12 k-points, spin-polarised): 34 min on 32 vCPUs (Intel Xeon).", "PBEsol+U single point (32 atoms, 18 k-points, spin-polarised): 28 s on 4 vCPUs (AMD EPYC).", "PBEsol+U single point, 2 runs (32 atoms, 100 k-points, spin-polarised): 29 to 42 s each on 16 vCPUs.", "PBEsol+U single point with band energies, 8 runs (32 atoms, 100 k-points, spin-polarised): from 22 s (bands at 5 k-points) to 68 s (bands at 47 k-points) on 16 vCPUs, summing to 6.1 min.", "PBEsol+U DFPT permittivity and Born charges with their ground state (32 atoms, 12 k-points, spin-polarised): 4.1 min on 16 vCPUs (Intel Xeon).", "PBEsol+U DFPT permittivity and Born charges with their ground state (32 atoms, 50 k-points, further k-points of its own for the field's response, spin-polarised): 6.0 min on 16 vCPUs (Intel Xeon).", "PBEsol+U relaxation (32 atoms, 18 k-points, spin-polarised, 7 steps): 13 s on 16 vCPUs (AMD EPYC).", "PBEsol+U DFPT Γ-point phonons, permittivity and Born charges with their ground state (32 atoms, 32 k-points, further k-points of its own for the field's response, spin-polarised): 4.3 min on 16 vCPUs (AMD EPYC).", "Together these used 38 vCPU-hours."]}}